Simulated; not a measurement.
{"fragment": "SiH3Cl", "formula": "SiH3Cl", "covered_by": "F*, 18 in the cell, or 14.5 a nm²", "face": "tetragonal MoSi₂(112)", "about": "Part of a network of reactions for the thermal atomic layer deposition of MoSi2 on itself. The slab was cut from the crystal at rev-vdW-DF2's lattice (a = 3.215, c = 7.867 Å), and is 8.3 Å thick, with its lowest 57% of atoms held and Si outermost. In rev-vdW-DF2 it had the lowest surface energy of 19 endings of 9 low-index faces that aren't polar, each in its smallest cell, at chemical potentials midway between those of the film's equilibria with its two neighbouring solids. In rev-vdW-DF2's tests of this slab with Cl, CO and an adatom, a finer k-mesh than the energies' moved an energy of adsorption by up to 0.02 eV (1.8%), a wider cell (where the site was the same) by 0.03 eV (2.3%), and more held layers by 0.09 eV (7.4%), where the percentages are of those energies' mean size. Its outer atoms shift off their symmetric places, in patterns that lie within 0.02 eV a cell of one another. The film is taken to be this form of the crystal, though it may grow in another, or be amorphous.", "method": "Plane-wave PAW DFT in our DFT code. rev-vdW-DF2 made the structures and vibrations, from starts that learned potentials proposed, and r²SCAN+rVV10, optB88-vdW and RPBE are single points on those structures. optB88-vdW is close kin to rev-vdW-DF2, so their agreement shows little. RPBE has no dispersion, so it binds large fragments too weakly, to the slab and to each other. A star marks what is adsorbed. Energies are electronic, with no zero-point energy unless they say so. PET-MAD ran with D3 dispersion. The slab is Mo24Si60, with its lowest 48 atoms held, in a cell of 1.24 nm² by 27.5 Å, with a dipole correction. Its k-mesh is 2×2 shifted for structures and 3×3 for energies, which are extrapolated from a Gaussian smearing of 0.2 eV. Each energy had a search for lower electronic states. rev-vdW-DF2's also tested for a magnet, and the other methods have spin only where it found one. In a bond or a structure the slab's atoms are marked (s) and the layer's (l), and z is from the slab's highest atom under the layer alone. Atoms count as bonded within 1.22 times the sum of their covalent radii plus 0.1 Å, and hollows of different stacking aren't told apart. Wavenumbers are with the slab held still, so by the reduced mass the stretch of a bond to one of its atoms is too low, by up to about half where that atom is much the lighter. The layer is held still too, so the stretch of a heavy atom's bond to one of its light atoms can be several times too low. The layer's copies are spectators, and whatever the equation names is added to them. Every structure has that same count, which stay whole on the slab but are arranged anew, and its energy is taken against the layer alone, as its own search arranged it, which needn't be the lowest way. What is added can squeeze the spectators into the rest of a small cell, which can cost more than on a wide face at this coverage. Only a metal atom that is added, bare or in a complex, may bond to spectators, and not if one of its ligands is their like. Any other bond to one counts as another species, and so as another step. Whether such a layer would form, or last at a process's temperature, isn't tested here.", "the_layer_alone_in_rev-vdW-DF2": {"copies_by_their_bonds": {"F to 1 Si": 13, "F to 1 Mo and 1 Si": 3, "F to 2 Si": 2}, "it_rebuilds_the_face": "It moves atoms of the slab by up to about 1.5 Å."}, "known_errors": ["Against 9 binding energies of H, O and small molecules on Ru, Rh and Ir, derived from measurements, the mean absolute error was 0.33 eV (29% of the mean size) in rev-vdW-DF2, 0.49 (43%) in r²SCAN+rVV10, 0.33 (29%) in optB88-vdW and 0.29 (25%) in RPBE. In rev-vdW-DF2, all of them were too strong. RPBE's error is mostly that of NH₃ and two alkanes, which it binds too weakly or not at all. In rev-vdW-DF2, 7 differences between them of over 0.2 eV (0.61 on average) were 25% off, and 100% had the right sign. So rev-vdW-DF2 missed our pass mark (0.2 eV and 25%, with differences under 50% off and 85% right in sign). Trends between faces are barely tested. No measured case had a halogen, a precursor or a large ligand, or was on Mo or a compound.", "That check is of clean faces. Among spectators only two values were checked, water's binding among O on Ru and CO's barrier to burning among O on Rh (with 0.44 of a layer, against the measured 0.5), and the mean absolute error was 0.18 eV (20% of the mean size) in rev-vdW-DF2, 0.33 (37%) in r²SCAN+rVV10, 0.18 (21%) in optB88-vdW and 0.27 (30%) in RPBE. These are too few for a pass.", "A lower arrangement may exist. A fragment that is no step's reactant has seldom had such a start.", "Of 161 random states and tops on covered faces, a search twice as long from another seed found one lower by over 0.1 eV for 29 (18%), by 1.12 eV at most, and only a higher one for 25. It found one for 1 of the 2 that had none.", "In 14 random cases with no spin in the narrower cells, VASP's r²SCAN+rVV10 gave the saddles' heights over their two ends within 0.008 eV of this program's on average (1.0% of their mean size), and 0.04 eV at worst."], "search": "The learned potential PET-MAD relaxed 56 starts, and then 48 changes to the lowest. The starts brought the free molecule down onto the layer or into a hole in it, or took its poses from the clean face, so a lower form may lie behind a barrier. Some were set aside, as one of the slab's atoms left its site (16 starts). Another learned potential relaxed the lowest again. DFT relaxed 4 of the proposed structures.", "reaction": "SiH3Cl(g) → SiH3Cl*", "its_energy_eV": {"covered": {"rev-vdW-DF2": -0.35, "r²SCAN+rVV10": -0.52, "optB88-vdW": -0.46, "RPBE": 0.32, "range": "0.84 eV, 204% of their mean size (0.17 eV without RPBE)", "signs": "differ, but only by RPBE's"}, "clean": {"rev-vdW-DF2": -0.34, "r²SCAN+rVV10": -0.35, "optB88-vdW": -0.4, "RPBE": 0.14}}, "rise_from_the_clean_face_eV": {"rev-vdW-DF2": -0.01, "r²SCAN+rVV10": -0.17, "optB88-vdW": -0.06, "RPBE": 0.18, "range": "0.35 eV, 333% of their mean size (0.16 eV without RPBE)", "signs": "differ, but only by RPBE's"}, "in_rev-vdW-DF2": {"bonded": "it lies clear of the slab", "bonded_on_the_clean_face": "no bond to the slab", "bonds_to_the_slab_Å": "none, and the nearest contact is 2.72 Å", "own_bonds_Å": {"Si1–H2": 1.5, "Si1–H3": 1.48, "Si1–H4": 1.49, "Si1–Cl5": 2.06}, "bader_charge_e": 0.06, "bader_charges_e": {"Si1": 2.69, "H2": -0.64, "H3": -0.63, "H4": -0.63, "Cl5": -0.73}, "work_function_eV": {"the_layer_alone": 6.87, "with_it": 6.54}, "wavenumbers_cm-1": "31 44 48 74 113 220 531 649 696 908 919 926 2076 2190 2211", "to_the_nearest_spectators_Å": ["Si1–F(l) 3.01", "Si1–F(l) 3.19", "Cl5–F(l) 3.39"], "structure_Å": "Si1 0.00 0.00 2.74; H2 -0.04 -0.02 1.24; H3 0.81 1.15 3.21; H4 -1.40 0.05 3.25; Cl5 0.88 -1.76 3.35; F(l) -0.99 2.50 1.38; F(l) 2.69 0.16 1.02; F(l) -1.09 -3.74 1.44"}, "notes_on_the_results": {"doubts": ["SiH3Cl*, with the layer, moves an atom of the slab by about 1.41 Å, so it doesn't simply lie on the face as that was cut."]}, "run_times": ["a search for a fragment's layers with the learned potential PET-MAD (113 atoms): 2,383 s on 16 vCPUs (AMD EPYC).", "anneals by molecular dynamics, and relaxations with a learned potential, and not DFT (102 atoms): 85 s on one shared H100.", "relaxations with a learned potential, and not DFT, 2 runs (102 to 107 atoms): 2 to 3 s each on one shared H100.", "rev-vdW-DF2 relaxation of a slab in our DFT code, 9 runs (102 to 107 atoms): 67 to 339 s each on 16 vCPUs (AMD EPYC, Intel Xeon).", "rev-vdW-DF2 single point on a slab in our DFT code, with a search for lower electronic states, 4 runs (102 to 107 atoms): 32 to 358 s each on 16 vCPUs (AMD EPYC, Intel Xeon).", "a search for a fragment's poses with the learned potential PET-MAD (89 atoms): 198 s on 16 vCPUs (AMD EPYC).", "a search for a fragment's poses among spectators with the learned potential PET-MAD (107 atoms): 824 s on 16 vCPUs (Intel Xeon).", "r²SCAN+rVV10 single point on a slab in our DFT code, with a search for lower electronic states, 2 runs (102 to 107 atoms): 137 to 440 s each on 16 vCPUs (AMD EPYC, Intel Xeon).", "optB88-vdW single point on a slab in our DFT code, with a search for lower electronic states, 2 runs (102 to 107 atoms): 52 to 64 s each on 16 vCPUs (AMD EPYC, Intel Xeon).", "RPBE single point on a slab in our DFT code, with a search for lower electronic states, 2 runs (102 to 107 atoms): 32 to 42 s each on 16 vCPUs (AMD EPYC).", "rev-vdW-DF2 force constants of an adsorbate by finite differences in our DFT code (107 atoms): 534 s on 16 vCPUs (Intel Xeon)."]}